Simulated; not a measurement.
{"formula": "Y3IrB7", "space_group": "Cmcm", "property": "Mössbauer parameters", "of": {"nucleus": "193Ir"}, "method": {"name": "r²SCAN", "program": "dft", "known_error": "These runs use's own PAW data, which differ from the ground state's."}, "notes": ["Spin–orbit coupling is left out, which can move the gradients at and beside Ir. In our tests it moved some heavy elements' by next to nothing, and Bi's in Bi₂Se₃ by over half."], "structure": {"cell": {"a": 3.492, "b": 15.758, "c": 9.381}, "sites": [["Y", "4c", 0, 0.2473, 0.25], ["Y", "8f", 0, 0.1068, 0.5599], ["Ir", "4c", 0, 0.0534, 0.25], ["B", "4c", 0, 0.4562, 0.25], ["B", "8f", 0, 0.2729, 0.534], ["B", "8f", 0, 0.3676, 0.6518], ["B", "8f", 0, 0.4794, 0.5969]], "relaxed_in": "r²SCAN", "starting_structure": "a calculated one from the Alexandria database"}, "values": {"sites": {"Ir": {"isomer_shift_mm_per_s": 0.1, "quadrupole_splitting_mm_per_s": 0.49, "Vzz_1e21_V_per_m2": 2.91, "asymmetry": 0.8, "Vzz_axis": "along c"}}}, "ground_state": {"method": "r²SCAN", "program": "dft", "energy_above_hull_meV_per_atom": 53, "magnetic_order": "none"}, "notes_on_the_results": {"notes": ["The parameters are for atoms at rest. Velocities are for the γ ray of 73 keV. The splitting has the sign of eQVzz, for the ground level's tabulated quadrupole moment Q of +751 mb (Stone, IAEA, INDC(NDS)-0833, 2021).", "By Löwdin's projections in the DFT code, Ir's d orbitals hold 7.61 electrons, and dxy + dx²−y² − (dxz + dyz)/2 − dz² is −0.06, with z along the axis of Vzz. These counts move charge from anions to cations, so they compare only between sites with like neighbours, and to about 0.03 electron. A positive imbalance makes Vzz more positive, but uneven p orbitals, which aren't counted, often outweigh it.", "The isomer shift is against Ir metal, from the density at the nucleus by a straight line that is fitted to the measured shifts of 7 sites. So few sites make the known error itself unsure, and five of them are complex ions, which we calculated in salts of our own choice."]}, "run_times": {"this_property": ["r²SCAN single point with electric field gradients (22 atoms, 800 k-points): 3.1 min on 4 vCPUs (Intel Xeon).", "r²SCAN single point with electric field gradients on a coarser k-mesh as a check (22 atoms, 432 k-points): 55 s on 4 vCPUs (Intel Xeon).", "r²SCAN single point (22 atoms, 432 k-points): 18 s on 16 vCPUs (AMD EPYC).", "Together these used 21 vCPU-minutes."]}}